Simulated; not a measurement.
{"title": "The residual resistivity of Al (fcc) with Pt on sites of Al, 12.0 for each 100 of all its sites", "composition, at.%": {"Al": 88.0, "Pt": 12.0}, "the perfect crystal": "Al (fcc), Fm-3m (225)", "series": ["The residual resistivity of Al (fcc) with Pt on sites of Al", "The residual resistivity of Al (fcc) with defects, about 12 for each 100 of all the crystal's sites", "The residual resistivity of metals with Pt on sites of the host, about 12 for each 100 of all the crystal's sites"], "method": "The Kubo–Greenwood formula, summed by our own script on the levels and velocities of plane-wave PAW DFT in VASP 6.6.1, in r²SCAN, PBEsol and LDA, all on structures that PBEsol relaxed at 400 eV on 2×2×2 k-points. Each method has one self-consistent run on each cell, on 8 other inequivalent k-points, at 400 eV, with a Gaussian smearing of 0.1 eV and the PBE PAW datasets Al and Pt. The runs have no spin, and no moments were tried. A periodic cell conducts perfectly by itself, so each one's conductivity, as a mean over directions, was summed with an added scattering rate η of 0.1 to 0.5 eV (a Lorentzian's half width), and fitted to 1/(ρ + aη) + cη. The result is the cells' mean ρ, and the extrapolation is our own. The atoms are at rest, so it leaves out phonons, as well as grain boundaries, surfaces, spin–orbit coupling and localisation beyond the cell.", "structures found by": "Three supercells of different shapes each had 208 Al sites. In each, 25 random Al atoms were replaced by Pt. Each cell was shaken and relaxed on the learned potential PET-MAD, and PBEsol then relaxed its atoms and its cell. The disorder is frozen in, and wasn't annealed. We didn't calculate whether the crystal would hold so much, or would hold it in this form, so a real film may instead have other defects, clusters or a second phase.", "our tests": "We compared about 680 of our results with about 3 defects for each 100 sites, in PBEsol, with the dilute limit by another method and program, which they needn't match exactly. In hosts with ample carriers, about 530 defects with no spin gave a median of 0.99 times that limit, with four fifths between 0.78 and 1.22 times, and all between 0.3 and 2.5. Another 70 weak scatterers, whose limit is under 5 µΩ·cm, gave 0.8 to 2.3 times, and 34 that were run with spin 0.2 to 1.9. In semimetals and other hosts with few carriers, 46 gave 0.1 to 3.3 times. That leaves out the cases that we call unresolved and ten whose guests lay in another place, and no larger amount was compared. The functionals share these errors, so their spread is no bound on them.", "lab check": "This method narrowly passed its lab check on crystals. r²SCAN (or PBEsol, for three with moments) was off by a factor of 1.32 on average, where our limit for passing is 1.35, against the measured residual resistivities of 21 crystals with 2 to 26% of vacancies or solutes. It gave 0.6 to 1.3 times the measured value, but 3.5 times for one nitride whose perfect crystal is unstable. It put in the right order all ten pairs that differ only in amount, and whose measured values differ by over 20%. None had interstitials or exchanged atoms, and none was of NiAl, TiN, Ru, Mo, Rh or Ir.", "results": {"r²SCAN": {"the residual resistivity, in µΩ·cm": 37.5, "the same from each cell alone, µΩ·cm": [38.6, 37.5, 36.5], "the same from η of 0.2 to 0.6 eV, µΩ·cm": 38.4, "the same for the perfect crystal, which should give zero, µΩ·cm": 0.0, "states at the Fermi level, per eV and atom": 0.34, "the perfect crystal's states there": 0.41}, "PBEsol": {"the residual resistivity, in µΩ·cm": 34.5, "the same from each cell alone, µΩ·cm": [35.2, 34.4, 33.7], "the same from η of 0.2 to 0.6 eV, µΩ·cm": 35.3, "the same for the perfect crystal, which should give zero, µΩ·cm": 0.1, "states at the Fermi level, per eV and atom": 0.36, "the perfect crystal's states there": 0.43}, "LDA": {"the residual resistivity, in µΩ·cm": 33.7, "the same from each cell alone, µΩ·cm": [34.4, 33.8, 33.0], "the same from η of 0.2 to 0.6 eV, µΩ·cm": 34.6, "the same for the perfect crystal, which should give zero, µΩ·cm": 0.1, "states at the Fermi level, per eV and atom": 0.36, "the perfect crystal's states there": 0.42}}, "the methods' range, as % of their mean": 11, "the resistivity over the number of defects for each 100 of all the sites, µΩ·cm": {"r²SCAN": 3.1, "PBEsol": 2.9, "LDA": 2.8}, "each element's rough share of the states at the Fermi level within the atoms' spheres, in r²SCAN, %": {"Al": 60, "Pt": 40}, "the relaxed cells, in PBEsol": {"density, g/cm³": 5.03, "the perfect crystal's density, g/cm³": 2.76, "swelling over the perfect crystal with as many sites, % by volume (unsure by 0.5 points or more)": -3.9, "the largest principal strain of any cell against the perfect crystal, at equal volumes, % (unsure by up to 2 points)": 0.7, "rms move of the atoms from their sites, Å": 0.11, "shortest and typical distance from an atom of the first element to the nearest of the second, Å": {"Pt–Pt": [2.86, 3.14], "Pt–Al": [2.54, 2.64], "Al–Al": [2.66, 2.75]}}, "the first cell": {"vectors, Å": [[3.963, -9.981, 9.917], [3.91, -7.971, -11.865], [13.812, 5.996, 0.03]], "atoms, Å": [["Al", 17.69, -3.96, -9.9], ["Al", 17.83, -5.93, -7.85], ["Al", 17.79, -7.9, -5.84], ["Al", 15.8, -12.0, -3.97], ["Al", 17.78, -9.98, -3.82], ["Al", 19.7, -8.0, -3.87], ["Al", 17.64, -12.02, -1.88], ["Al", 11.86, -6.04, -9.94], ["Al", 13.56, -3.88, -9.86], ["Al", 15.73, -2.06, -9.89], ["Al", 9.79, -9.97, -7.86], ["Al", 11.82, -8.0, -7.9], ["Al", 13.75, -5.89, -7.91], ["Al", 15.78, -3.94, -7.86], ["Al", 9.84, -11.97, -5.89], ["Al", 11.82, -9.98, -5.87], ["Al", 13.77, -7.89, -5.86], ["Al", 15.76, -5.92, -5.94], ["Al", 17.92, -4.0, -5.96], ["Al", 9.84, -13.99, -3.9], ["Al", 11.85, -12.03, -3.86], ["Al", 13.84, -10.02, -3.88], ["Al", 15.81, -7.89, -3.91], ["Al", 17.77, -5.95, -3.87], ["Al", 9.91, -15.92, -1.83], ["Al", 11.83, -14.06, -1.77], ["Al", 13.91, -12.06, -1.9], ["Al", 15.79, -9.95, -1.94], ["Al", 17.73, -7.93, -1.92], ["Al", 17.82, -9.94, 0.03], ["Al", 19.68, -7.96, 0.0], ["Al", 5.92, -8.0, -9.96], ["Al", 10.1, -3.95, -9.88], ["Al", 7.76, -8.0, -7.87], ["Al", 9.85, -5.98, -7.95], ["Al", 13.68, -2.0, -7.9], ["Al", 15.78, -0.01, -7.81], ["Al", 7.67, -10.01, -6.0], ["Al", 9.79, -7.96, -5.95], ["Al", 11.78, -5.94, -5.89], ["Al", 13.74, -3.95, -5.91], ["Al", 15.79, -2.0, -5.91], ["Al", 7.86, -11.98, -3.89], ["Al", 9.74, -9.97, -3.98], ["Al", 11.82, -7.96, -3.88], ["Al", 13.79, -5.91, -3.88], ["Al", 15.82, -3.98, -3.94], ["Al", 7.87, -14.01, -1.93], ["Al", 9.85, -11.94, -1.94], ["Al", 11.85, -10.01, -1.93], ["Al", 13.86, -7.94, -1.95], ["Al", 17.73, -3.95, -1.95], ["Al", 7.82, -15.97, 0.04], ["Al", 11.84, -11.97, 0.03], ["Al", 13.82, -9.95, 0.0], ["Al", 15.77, -7.9, 0.05], ["Al", 17.72, -5.97, 0.03], ["Al", 13.87, -12.04, 1.96], ["Al", 15.74, -9.92, 2.09], ["Al", 17.76, -7.97, 2.03], ["Al", 4.06, -7.96, -7.87], ["Al", 5.93, -5.89, -8.09], ["Al", 7.87, -4.04, -8.07], ["Al", 7.75, -6.01, -5.9], ["Al", 9.77, -4.05, -5.95], ["Al", 11.7, -2.01, -5.86], ["Al", 13.78, -0.02, -5.92], ["Al", 5.9, -10.02, -3.88], ["Al", 7.81, -7.97, -3.97], ["Al", 9.81, -5.99, -3.95], ["Al", 11.78, -3.93, -3.87], ["Al", 13.72, -1.95, -3.9], ["Al", 15.82, 0.06, -4.0], ["Al", 5.93, -11.93, -1.89], ["Al", 9.78, -8.02, -2.0], ["Al", 11.78, -5.94, -1.95], ["Al", 13.82, -3.93, -1.93], ["Al", 15.83, -1.91, -1.98], ["Al", 7.86, -11.98, 0.04], ["Al", 9.81, -9.93, 0.01], ["Al", 11.82, -7.94, 0.0], ["Al", 13.81, -5.92, 0.01], ["Al", 15.82, -3.91, 0.03], ["Al", 7.86, -14.01, 2.04], ["Al", 9.85, -11.99, 2.01], ["Al", 11.87, -10.0, 1.99], ["Al", 13.8, -7.95, 2.05], ["Al", 15.79, -5.96, 2.1], ["Al", 17.75, -3.96, 1.98], ["Al", 15.7, -7.97, 4.06], ["Al", 17.76, -5.99, 4.03], ["Al", 4.1, -6.01, -5.92], ["Al", 5.96, -3.98, -5.9], ["Al", 7.9, -2.04, -5.96], ["Al", 4.02, -7.97, -4.02], ["Al", 7.77, -4.0, -3.79], ["Al", 9.76, -2.05, -3.84], ["Al", 11.72, -0.01, -3.93], ["Al", 13.78, 1.95, -3.95], ["Al", 5.91, -8.01, -1.95], ["Al", 7.78, -5.97, -1.96], ["Al", 11.57, -1.93, -1.86], ["Al", 13.78, 0.03, -1.94], ["Al", 5.9, -9.96, 0.01], ["Al", 7.9, -7.96, -0.02], ["Al", 9.82, -5.98, -0.03], ["Al", 11.74, -3.94, -0.03], ["Al", 13.77, -1.96, -0.01], ["Al", 15.84, -0.01, 0.03], ["Al", 5.93, -11.98, 2.03], ["Al", 7.89, -9.97, 2.06], ["Al", 9.89, -7.98, 2.02], ["Al", 11.81, -5.97, 2.0], ["Al", 13.79, -3.96, 1.99], ["Al", 15.82, -1.98, 2.01], ["Al", 7.87, -12.04, 4.02], ["Al", 9.87, -10.01, 4.04], ["Al", 11.86, -8.02, 4.07], ["Al", 13.79, -5.89, 4.08], ["Al", 15.79, -3.98, 4.03], ["Al", 13.82, -7.94, 5.97], ["Al", 15.81, -5.93, 5.94], ["Al", 4.03, -4.06, -3.93], ["Al", 5.91, -2.04, -3.92], ["Al", 7.98, -0.02, -3.92], ["Al", 4.01, -5.96, -2.0], ["Al", 11.8, 2.12, -1.99], ["Al", 13.78, 4.06, -1.97], ["Al", 5.93, -5.95, 0.06], ["Al", 8.01, -3.79, -0.23], ["Al", 11.73, 0.01, 0.0], ["Al", 13.73, 2.08, 0.01], ["Al", 5.89, -7.98, 1.98], ["Al", 7.92, -5.96, 1.98], ["Al", 9.89, -3.99, 2.06], ["Al", 11.87, -1.98, 2.04], ["Al", 13.8, 0.06, 1.99], ["Al", 5.9, -9.96, 4.02], ["Al", 7.92, -7.99, 4.04], ["Al", 9.93, -6.05, 4.11], ["Al", 11.88, -4.0, 4.1], ["Al", 13.85, -2.01, 4.05], ["Al", 15.79, -0.04, 4.04], ["Al", 5.91, -12.02, 5.94], ["Al", 7.94, -10.01, 5.99], ["Al", 15.81, -2.08, 6.01], ["Al", 11.85, -7.92, 7.87], ["Al", 13.81, -5.88, 7.88], ["Al", 15.81, -3.99, 8.03], ["Al", 1.92, -4.01, -1.99], ["Al", 3.9, -2.05, -2.05], ["Al", 5.93, 0.06, -1.96], ["Al", 3.91, -3.97, 0.01], ["Al", 5.94, -2.03, -0.08], ["Al", 8.05, -0.14, -0.17], ["Al", 9.84, 2.12, -0.01], ["Al", 3.94, -5.98, 1.99], ["Al", 5.95, -3.97, 2.01], ["Al", 7.91, -2.02, 1.99], ["Al", 9.87, 0.02, 2.01], ["Al", 11.76, 2.11, 1.95], ["Al", 3.92, -8.02, 4.03], ["Al", 5.91, -6.0, 4.0], ["Al", 7.94, -4.02, 4.0], ["Al", 9.93, -2.01, 4.09], ["Al", 11.86, 0.03, 3.99], ["Al", 5.89, -8.04, 5.98], ["Al", 7.9, -6.03, 5.99], ["Al", 9.9, -4.03, 6.0], ["Al", 11.92, -1.97, 6.01], ["Al", 5.9, -9.95, 7.94], ["Al", 7.95, -7.97, 7.95], ["Al", 9.91, -6.05, 7.88], ["Al", 1.99, -1.99, -0.09], ["Al", 3.98, -0.02, -0.02], ["Al", 5.97, 1.99, 0.05], ["Al", 1.94, -3.98, 1.96], ["Al", 3.96, -2.06, 1.96], ["Al", 5.96, -0.06, 1.96], ["Al", 3.85, -3.98, 4.01], ["Al", 3.93, -5.97, 5.98], ["Al", 3.94, -8.01, 7.96], ["Al", 3.92, -7.96, -11.81], ["Pt", 15.73, -14.05, -2.1], ["Pt", 19.77, -10.0, -1.94], ["Pt", 15.82, -11.65, 0.09], ["Pt", 8.01, -6.19, -9.82], ["Pt", 5.89, -9.94, -8.16], ["Pt", 11.78, -4.05, -7.82], ["Pt", 5.92, -12.04, -5.79], ["Pt", 15.75, -5.83, -1.88], ["Pt", 9.77, -13.77, 0.03], ["Pt", 5.92, -8.07, -5.86], ["Pt", 7.84, -9.97, -1.99], ["Pt", 13.72, -10.1, 3.92], ["Pt", 5.93, -6.02, -3.87], ["Pt", 9.85, -4.15, -2.07], ["Pt", 17.77, -4.04, 6.0], ["Pt", 19.67, -7.95, 3.99], ["Pt", 5.79, -4.04, -1.76], ["Pt", 7.73, -1.86, -2.15], ["Pt", 9.94, 0.33, -1.99], ["Pt", 4.04, -7.96, -0.1], ["Pt", 9.92, -2.01, 0.3], ["Pt", 9.91, -8.19, 5.96], ["Pt", 11.9, -6.03, 5.91], ["Pt", 13.9, -3.87, 6.13], ["Pt", 11.72, 4.02, -0.08]]}, "run_times": ["relaxations with the learned potential PET-MAD, and not DFT, 4 runs (208 atoms): 49 to 66 s each on 4 vCPUs (AMD EPYC).", "PBEsol relaxation, in VASP, 4 runs (208 atoms): 243 to 1,603 s each on 32 vCPUs (AMD EPYC).", "r²SCAN single point with optical matrix elements, in VASP, 6 runs (208 atoms): 614 to 1,749 s each on 32 vCPUs (AMD EPYC).", "PBEsol single point with optical matrix elements, in VASP, 6 runs (208 atoms): 307 to 1,153 s each on 32 vCPUs (AMD EPYC, Intel Xeon).", "LDA single point with optical matrix elements, in VASP, 6 runs (208 atoms): 200 to 1,082 s each on 32 vCPUs (AMD EPYC, Intel Xeon)."]}